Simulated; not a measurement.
{"formula": "Pr(OH)3", "space_group": "P6_3/m", "property": "large polarons", "method": {"name": "r²SCAN, by Fröhlich's model and Feynman's solution of it, from the band masses, the Born charges and the vibrations at Γ", "program": "our DFT code", "known_error": "In our tests on six simple semiconductors and halides, the electrons' coupling lay within 20% of the value that follows from measurements in five (listed by Devreese, arXiv:cond-mat/0004497) and was half of it in CuCl (whose measured phonon we took from memory), and holes, edges of d or f bands and compounds of Pb, Bi or Po weren't tested; none of those tests used our PAW files with 4f in the core."}, "notes": ["With 4f held in the core, the band edges are those of the other electrons, and the real crystal may have a 4f level between them.", "Masses are in electron masses, at the polar phonons' energy from each band edge, and α is the Fröhlich coupling. The model leaves out short-range forces, which can trap a carrier whatever its α.", "The remaining notes are on the crystal's structure and ground state.", "Pr is calculated as trivalent, with its 4f electrons held in the core, so their moment and levels are left out. Its PAW file is pslibrary's, regenerated with an added f projector that was set by agreement with VASP.", "Pr's filled 4f level can really lie above the anions' bands, and narrow the gap greatly.", "The gap in r²SCAN is usually too narrow, unless a real 4f level lies inside it."], "caution": "Some of these results are doubtful; see the notes after them.", "structure": {"cell": {"a": 6.494, "c": 3.773}, "sites": [["Pr", "2c", "1/3", "2/3", 0.25], ["O", "6h", 0.3921, 0.0819, 0.25], ["H", "6h", 0.2749, 0.1313, 0.25]], "relaxed_in": "r²SCAN", "starting_structure": "a calculated one from the Materials Project"}, "values": {"electron_frohlich_coupling": 2.95, "electron_polaron_binding_meV": 178, "electron_polaron_mass_m_e": 1.1, "hole_frohlich_coupling": 4.46, "hole_polaron_binding_meV": 273, "hole_polaron_mass_m_e": null, "mean_longitudinal_polar_phonon_meV": 58}, "ground_state": {"method": "r²SCAN", "program": "our DFT code", "energy_above_hull_meV_per_atom": 0, "magnetic_order_without_4f_moments": "none"}, "notes_on_the_results": {"notes": ["ε∞ is 3.15 and ε₀ is too large to be sure of, and 1/ε∞ − 1/ε₀, as a mean over directions, is 0.247. The longitudinal polar modes that screen most lie between 50 and 88 meV.", "Electrons, at Γ: the conductivity mass is 0.59, and α uses ⟨√m⟩² = 0.59. Summed over the polar modes, α is 2.95, and with a mean phonon of 58 meV the length √(ħ/2mω) is 10.5 Å. The polaron is bound by 178 meV, and its mass is 1.1.", "Holes, at Γ: the conductivity mass is 1.2, and α uses ⟨√m⟩² = 1.4. Summed over the polar modes, α is 4.46, and with a mean phonon of 57 meV the length √(ħ/2mω) is 6.9 Å. The polaron is bound by 273 meV, and its mass is 6.6. With the band's anisotropy, the coupling is taken to add to the polaron's mass as α = 5.62 would in a round band. By direction and band, the masses run from about 0.58 to 2.4 or more, so one mass stands for them only roughly. The polaron's mass counts as no value, since at so strong a coupling it rises steeply with any error in α, and the carrier may trap itself.", "The remaining notes are on the crystal's structure and ground state.", "Learned potentials relaxed some other structures of this formula and put them higher, and DFT didn't calculate them, so one may still be lower."]}, "run_times": {"this_property": ["Our DFT code, r²SCAN DFPT Γ-point phonons, permittivity and Born charges with their ground state (14 atoms, 96 k-points, 96-point k-mesh for the field's response in a reduced basis, 360-point k-mesh for the sum of the electric susceptibility): 96 s on 16 vCPUs (AMD EPYC).", "Our DFT code, r²SCAN single point with band energies (14 atoms, 96 k-points, bands at 49 k-points): 8 s on 4 vCPUs (AMD EPYC).", "Together these used 26 vCPU-minutes."]}}